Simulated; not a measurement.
{"formula": "Sr2Ir3As4", "space_group": "Fmmm", "property": "Mössbauer parameters", "of": {"nucleus": "193Ir"}, "method": {"name": "r²SCAN", "program": "dft", "known_error": "These runs use's own PAW data, which differ from the ground state's."}, "notes": ["Spin–orbit coupling is left out, which can move the gradients at and beside Ir. In our tests it moved some heavy elements' by next to nothing, and Bi's in Bi₂Se₃ by over half."], "structure": {"cell": {"a": 5.778, "b": 10.045, "c": 13.303}, "sites": [["Sr", "8i", 0, 0, 0.3626], ["Ir", "4a", 0, 0, 0], ["Ir", "8e", 0.25, 0.25, 0], ["As", "16m", 0, 0.1621, 0.138]], "relaxed_in": "r²SCAN", "starting_structure": "a calculated one from the Alexandria database"}, "values": {"sites": {"Ir1": {"isomer_shift_mm_per_s": -0.36, "quadrupole_splitting_mm_per_s": -4.09, "Vzz_1e21_V_per_m2": -26.5, "asymmetry": 0.14, "Vzz_axis": "along c"}, "Ir2": {"isomer_shift_mm_per_s": -0.71, "quadrupole_splitting_mm_per_s": 1.72, "Vzz_1e21_V_per_m2": 10.5, "asymmetry": 0.64, "Vzz_axis": "at 50° to its shortest bond (to As)"}}, "mean_isomer_shift_mm_per_s": -0.6}, "ground_state": {"method": "r²SCAN", "program": "dft", "energy_above_hull_meV_per_atom": 82, "magnetic_order": "none"}, "notes_on_the_results": {"notes": ["The parameters are for atoms at rest. Velocities are for the γ ray of 73 keV. The splitting has the sign of eQVzz, for the ground level's tabulated quadrupole moment Q of +751 mb (Stone, IAEA, INDC(NDS)-0833, 2021). A site's number counts its element's sites in the structure's order.", "By Löwdin's projections in the DFT code, Ir1's d orbitals hold 8.01 electrons, and dxy + dx²−y² − (dxz + dyz)/2 − dz² is 0.00, with z along the axis of Vzz; Ir2's d orbitals hold 8.00 electrons, and dxy + dx²−y² − (dxz + dyz)/2 − dz² is +0.25, with z along the axis of Vzz. These counts move charge from anions to cations, so they compare only between sites with like neighbours, and to about 0.03 electron. A positive imbalance makes Vzz more positive, but uneven p orbitals, which aren't counted, often outweigh it.", "The isomer shift is against Ir metal, from the density at the nucleus by a straight line that is fitted to the measured shifts of 7 sites. So few sites make the known error itself unsure, and five of them are complex ions, which we calculated in salts of our own choice."]}, "run_times": {"this_property": ["r²SCAN single point with electric field gradients (9 atoms, 2,048 k-points): 2.3 min on 4 vCPUs (Intel Xeon).", "r²SCAN single point with electric field gradients on a coarser k-mesh as a check (9 atoms, 1,152 k-points): 1.9 min on 4 vCPUs (Intel Xeon).", "r²SCAN single point (9 atoms, 480 k-points): 44 s on 4 vCPUs (AMD EPYC).", "Together these used 20 vCPU-minutes."]}}